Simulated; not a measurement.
{"formula": "AgBiMo2O8", "space_group": "I-4m2", "property": "Bader charges", "method": {"name": "r²SCAN, with Bader's analysis of the density", "program": "our DFT code", "known_error": "In our tests on over 100 crystals, our DFT code's and VASP's mean charges of an element differed by 0.01 e in the median, and by about 0.3 e at most, in perchlorates, where our DFT code's match a calculation with all the electrons."}, "notes": ["Sites are numbered by element in the order of the structure's list, and are given only where an element's atoms differ by 0.05 e or more.", "A Bader charge is not an oxidation state: in a salt it's usually smaller, and in an alloy it also counts how the atoms share the space.", "Our own script averages the atoms' charges, and gives any maximum of the density on a bond between two like atoms of a non-metal or metalloid to those atoms.", "The values leave out spin–orbit coupling.", "The remaining notes are on the crystal's structure and ground state.", "r²SCAN puts Cu's and Ag's filled d levels too high, so such a compound's gap is typically 0.8 to 1.5 eV too narrow, and can close.", "With spin–orbit coupling a gap in r²SCAN is usually too narrow, so it needn't be nearer the real one than the gap without."], "values": {"mean_charges_e": {"Ag": 0.8, "Bi": 2.17, "Mo": 2.69, "O": -1.04}, "charges_of_unlike_sites_e": {"Mo1": 2.73, "Mo2": 2.65}, "mean_basin_volumes_Å3": {"Ag": 17.4, "Bi": 16.7, "Mo": 11.0, "O": 16.0}}, "structure": {"cell": {"a": 7.449, "c": 6.644}, "sites": [["Ag", "2a", 0, 0, 0], ["Bi", "2c", 0, 0.5, 0.25], ["Mo", "2b", 0, 0, 0.5], ["Mo", "2d", 0, 0.5, 0.75], ["O", "8i", 0.1946, 0, 0.6519], ["O", "8i", 0.3165, 0, 0.0795]], "relaxed_in": "r²SCAN", "starting_structure": "a calculated one from the Alexandria database"}, "ground_state": {"method": "r²SCAN", "program": "our DFT code", "energy_above_hull_meV_per_atom": 61, "magnetic_order": "none"}, "notes_on_the_results": {"notes": ["The remaining notes are on the crystal's structure and ground state.", "The crystal lies 61 meV per atom above another structure of this formula, one from OQMD in space group I-4."]}, "run_times": {"this_property": ["Our DFT code, r²SCAN single point with Bader charges (12 atoms, 6×6×6 k-mesh): 13 s on 4 vCPUs (AMD EPYC)."]}}